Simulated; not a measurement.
{"formula": "BaSr2ZrO5", "space_group": "Immm", "property": "infrared spectrum", "method": {"name": "r²SCAN, from the harmonic vibrations at Γ and the Born charges", "program": "dft", "known_error": "In our tests of r²SCAN on 200 measured infrared and Raman lines of 41 crystals, half of the frequencies were within 1.6% and nine in ten within 7%, soft ones worst, but no intensity was compared with a measurement."}, "notes": ["By symmetry, the optical modes are 3Ag + B1g + 2B2g + 3B3g, seen in Raman spectra alone; 5B1u + 5B2u + 4B3u, seen in infrared spectra alone; and Au, seen in neither.", "Only a few kinds of bond are examined in naming a mode's motion, so it may also stretch others.", "The lines are at their harmonic, transverse frequencies, and a negative one is imaginary. Stability away from Γ wasn't calculated. Intensities are areas, averaged over directions and for a mole of the formula as it's written. A relative one has the largest as 100, and is null where symmetry forbids the line. Brackets give the direction of the field that is absorbed. Only the main shares of the kinetic energy are given.", "The remaining notes are on the crystal's structure and ground state.", "The gap in r²SCAN is typically 20 to 30% too narrow, by our tests."], "caution": "Some of these results are doubtful; see the notes after them.", "values": {"infrared_active_lines": 14, "strongest_line_cm-1": null, "as_calculated_for_the_unstable_structure": {"strongest_line_cm-1": 234, "its_intensity_km_per_mol": 1280, "total_intensity_km_per_mol": 8188, "highest_polar_longitudinal_frequency_cm-1": 722, "lines": [{"frequency_cm-1": -23, "symmetry": "B3u (∥ a)", "relative_intensity": 21, "raman_active": false, "kinetic_energy": "Ba 69%, O 17%"}, {"frequency_cm-1": 42, "symmetry": "B2u (∥ b)", "relative_intensity": 26, "raman_active": false, "kinetic_energy": "Ba 59%, O 21%, Sr 19%"}, {"frequency_cm-1": 81, "symmetry": "B1u (∥ c)", "relative_intensity": 3, "raman_active": false, "kinetic_energy": "Ba 68%, Zr 16%"}, {"frequency_cm-1": 89, "symmetry": "B3g", "relative_intensity": null, "raman_active": true, "kinetic_energy": "O 97%"}, {"frequency_cm-1": 119, "symmetry": "B2u (∥ b)", "relative_intensity": 19, "raman_active": false, "kinetic_energy": "O 79%"}, {"frequency_cm-1": 124, "symmetry": "B2g", "relative_intensity": null, "raman_active": true, "kinetic_energy": "Sr 99%"}, {"frequency_cm-1": 135, "symmetry": "Au", "relative_intensity": null, "raman_active": false, "kinetic_energy": "O 100%"}, {"frequency_cm-1": 138, "symmetry": "B3u (∥ a)", "relative_intensity": 43, "raman_active": false, "kinetic_energy": "Sr 53%, O 31%"}, {"frequency_cm-1": 145, "symmetry": "B2u (∥ b)", "relative_intensity": 7, "raman_active": false, "kinetic_energy": "O 46%, Sr 30%, Zr 24%"}, {"frequency_cm-1": 178, "symmetry": "Ag", "relative_intensity": null, "raman_active": true, "kinetic_energy": "Sr 100%"}, {"frequency_cm-1": 190, "symmetry": "B3g", "relative_intensity": null, "raman_active": true, "kinetic_energy": "Sr 97%"}, {"frequency_cm-1": 226, "symmetry": "B3u (∥ a)", "relative_intensity": 75, "raman_active": false, "kinetic_energy": "Zr 57%, O 41%"}, {"frequency_cm-1": 230, "symmetry": "B1g", "relative_intensity": null, "raman_active": true, "kinetic_energy": "O 100%"}, {"frequency_cm-1": 233, "symmetry": "B2g", "relative_intensity": null, "raman_active": true, "kinetic_energy": "O 99%"}, {"frequency_cm-1": 234, "symmetry": "B1u (∥ c)", "relative_intensity": 100, "raman_active": false, "kinetic_energy": "O 59%, Sr 39%"}, {"frequency_cm-1": 272, "symmetry": "B2u (∥ b)", "relative_intensity": 63, "raman_active": false, "kinetic_energy": "Zr 48%, O 40%"}, {"frequency_cm-1": 272, "symmetry": "B1u (∥ c)", "relative_intensity": 5, "raman_active": false, "kinetic_energy": "O 57%, Zr 30%"}, {"frequency_cm-1": 314, "symmetry": "B1u (∥ c)", "relative_intensity": 55, "raman_active": false, "kinetic_energy": "O 60%, Zr 34%"}, {"frequency_cm-1": 381, "symmetry": "Ag", "relative_intensity": null, "raman_active": true, "kinetic_energy": "O 100%"}, {"frequency_cm-1": 415, "symmetry": "B2u (∥ b)", "relative_intensity": 81, "raman_active": false, "kinetic_energy": "O 96%", "motion": "stretches Zr–O"}, {"frequency_cm-1": 469, "symmetry": "B3g", "relative_intensity": null, "raman_active": true, "kinetic_energy": "O 100%", "motion": "stretches Zr–O"}, {"frequency_cm-1": 496, "symmetry": "B1u (∥ c)", "relative_intensity": 47, "raman_active": false, "kinetic_energy": "O 99%", "motion": "stretches Zr–O"}, {"frequency_cm-1": 609, "symmetry": "B3u (∥ a)", "relative_intensity": 94, "raman_active": false, "kinetic_energy": "O 94%", "motion": "stretches Zr–O"}, {"frequency_cm-1": 613, "symmetry": "Ag", "relative_intensity": null, "raman_active": true, "kinetic_energy": "O 100%", "motion": "stretches Zr–O"}]}}, "structure": {"cell": {"a": 4.08, "b": 6.102, "c": 11.984}, "sites": [["Ba", "2a", 0, 0, 0], ["Sr", "4j", 0.5, 0, 0.2838], ["Zr", "2c", 0.5, 0.5, 0], ["O", "2d", 0.5, 0, 0.5], ["O", "8l", 0, 0.2381, 0.3708]], "relaxed_in": "r²SCAN", "starting_structure": "a calculated one from the Alexandria database"}, "ground_state": {"method": "r²SCAN", "program": "dft", "energy_above_hull_meV_per_atom": 58, "magnetic_order": "none"}, "notes_on_the_results": {"notes": ["The second strongest line, at 609 cm⁻¹, is 94% as strong as the strongest, so a small error could make them change places. No line or strength counts as a value, since the structure is unstable.", "The Born charges, as means over directions and each element's atoms, are 2.69 for Ba, 2.41 for Sr, 5.32 for Zr and −2.56 for O. A line's dipole needn't follow from the mean Born charges, since their principal values run from 2.01 to 3.14 for Ba and from −4.79 to −1.70 for O.", "An imaginary frequency means that in r²SCAN the crystal would distort along that vibration. Moving the atoms along the vibration at 23i cm⁻¹ would lower the space group to Imm2."]}, "run_times": {"this_property": ["r²SCAN DFPT Γ-point phonons, permittivity and Born charges with their ground state (9 atoms, 72 k-points, further k-points of its own for the field's response): 26 s on 16 vCPUs (Intel Xeon)."]}}